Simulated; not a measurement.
{"formula": "Ti6Rh7Ga16", "space_group": "Fm-3m", "property": "Bader charges", "method": {"name": "r²SCAN, with Bader's analysis of the density", "program": "our DFT code", "known_error": "In our tests on over 100 crystals, our DFT code's and VASP's mean charges of an element differed by 0.01 e in the median, and by about 0.3 e at most, in perchlorates, where our DFT code's match a calculation with all the electrons."}, "notes": ["Sites are numbered by element in the order of the structure's list, and are given only where an element's atoms differ by 0.05 e or more.", "A Bader charge is not an oxidation state: in a salt it's usually smaller, and in an alloy it also counts how the atoms share the space.", "Our own script averages the atoms' charges, and gives any maximum of the density on a bond between two like atoms of a non-metal or metalloid to those atoms.", "Electrons between the atoms, as in an electride, count as an atom's unless the density has a maximum there."], "values": {"mean_charges_e": {"Ti": 1.27, "Rh": -1.2, "Ga": 0.05}, "charges_of_unlike_sites_e": {"Rh1": -1.09, "Rh2": -1.21, "Ga1": 0.31, "Ga2": -0.22}, "mean_basin_volumes_Å3": {"Ti": 11.8, "Rh": 19.1, "Ga": 14.7}}, "structure": {"cell": {"a": 12.072}, "sites": [["Ti", "24e", 0.3112, 0, 0], ["Rh", "4a", 0, 0, 0], ["Rh", "24d", 0, 0.25, 0.25], ["Ga", "32f", 0.1226, 0.1226, 0.1226], ["Ga", "32f", 0.3494, 0.3494, 0.3494]], "relaxed_in": "r²SCAN", "starting_structure": "a calculated one from the Materials Project"}, "ground_state": {"method": "r²SCAN", "program": "our DFT code", "energy_above_hull_meV_per_atom": 64, "magnetic_order": "none"}, "run_times": {"this_property": ["Our DFT code, r²SCAN single point with Bader charges (29 atoms, 6×6×6 k-mesh): 28 s on 16 vCPUs (AMD EPYC)."]}}